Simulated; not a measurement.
{"formula": "Zr2Ru5Si2Sb", "space_group": "P4/mbm", "property": "relaxed structure and formation energy", "method": {"name": "r²SCAN", "program": "dft", "known_error": "On alloys and other crystals with few anions or none in our tests, it missed measured formation enthalpies by 0.05 eV per atom and volumes by 1.5% on average. Its competing phases and elements may have used any of our builds. Put on one zero, their energies agreed within 0.13 meV per atom in nine of ten, but about one magnetic run in fifty ended in another state."}, "notes": ["A learned potential took the relaxation's first steps, and DFT finished it. No distortion of lower symmetry was looked for, except any that an order of spins or orbitals brings, so the crystal may be unstable against one.", "The values with spin–orbit coupling rest on a further run, with no atom moved and the spins started along c. All the others leave it out.", "The hull is built from a list of measured and predicted phases of these elements, in the same method. Most of those were relaxed by a learned potential and then loosely by DFT, which in a few left the potential's cell as it was.", "In our tests the cohesive energies of 22 transition metals missed by 0.4 eV per atom on average, and a compound carries its elements' errors in proportion.", "The states at the Fermi level are averaged over about 0.1 eV.", "A label such as Ru1 counts that element's sites, in the structure's order.", "Our list of phases has no other structure of this formula, so none was compared."], "caution": "Some of these results are doubtful; see the notes after them.", "values": {"formation_energy_eV_per_atom": -0.702, "energy_above_hull_meV_per_atom": 16, "cohesive_energy_eV_per_atom": 6.18, "band_gap_eV": 0.0, "states_at_fermi_level_per_eV_per_atom": 0.32, "unenhanced_sommerfeld_coefficient_mJ_per_K2_per_mol_of_atoms": 0.76, "density_g_per_cm3": 9.2, "volume_Å3_per_atom": 15.63, "magnetic_order": "ferromagnetic", "kind_of_order_is_decided_in_this_method": false, "net_moment_μB_per_formula_unit": 0.29, "formation_energy_with_spin_orbit_eV_per_atom": -0.698, "band_gap_with_spin_orbit_eV": 0.0, "states_at_fermi_level_with_spin_orbit_per_eV_per_atom": 0.33, "dimensions_of_bonding": 3, "is_polar": false, "nearest_neighbours_Å": {"Ru–Si": 2.37, "Ru–Sb": 2.73, "Zr–Si": 2.77}, "neighbours": {"Zr": "3 Si (1 at 2.77 and 2 at 2.91 Å), 10 Ru (2 at 2.91, 4 at 3.00 and 4 at 3.10 Å) and 2 Zr at 3.35 Å", "Ru1": "4 Si at 2.37 Å, 4 Ru at 2.87 Å and 4 Zr at 2.91 Å", "Ru2": "2 Si at 2.37 Å (90° apart), 2 Sb at 2.73 Å, 4 Ru (1 at 2.87, 1 at 2.96 and 2 at 3.05 Å) and 4 Zr (2 at 3.00 and 2 at 3.10 Å)", "Si": "6 Ru at 2.37 Å and 3 Zr (1 at 2.77 and 2 at 2.91 Å)", "Sb": "8 Ru at 2.73 Å [cube]"}, "shortest_distances_of_other_pairs_Å": {"Si–Si": 3.35, "Sb–Sb": 3.35, "Zr–Sb": 3.57, "Si–Sb": 3.83}, "lowest_mixture_of_other_formulas": [{"formula": "ZrRu4Si2", "space_group": "Pnma", "share_of_atoms": 0.525, "formation_energy_eV_per_atom": -0.696, "structure_is_by_analogy": true}, {"formula": "Zr2Ru3Sb2", "space_group": "R3m", "share_of_atoms": 0.35, "formation_energy_eV_per_atom": -0.698, "structure_is_from": "OQMD"}, {"formula": "ZrRuSi", "space_group": "Ima2", "share_of_atoms": 0.075, "formation_energy_eV_per_atom": -0.999, "structure_is_by_analogy": true}, {"formula": "RuSi", "space_group": "P2_13", "share_of_atoms": 0.05, "formation_energy_eV_per_atom": -0.66, "structure_is_from": "the Materials Project"}], "energy_above_that_mixture_meV_per_atom": 16}, "structure": {"cell": {"a": 9.655, "c": 3.353}, "sites": [["Zr", "4g", 0.1741, 0.6741, 0], ["Ru", "2c", 0, 0.5, 0.5], ["Ru", "8j", 0.0712, 0.2119, 0.5], ["Si", "4g", 0.3769, 0.8769, 0], ["Sb", "2a", 0, 0, 0]], "relaxed_in": "r²SCAN", "before_relaxation": {"source": "a guess, made by putting other elements into another crystal's structure, and relaxing or resizing it with learned potentials", "space_group": "P4/mbm", "cell": {"a": 9.772, "c": 3.251}, "sites": [["Zr", "4g", 0.1731, 0.6731, 0], ["Ru", "2c", 0, 0.5, 0.5], ["Ru", "8j", 0.0716, 0.2108, 0.5], ["Si", "4g", 0.3755, 0.8755, 0], ["Sb", "2a", 0, 0, 0]]}}, "notes_on_the_results": {"notes": ["The formation energy is relative to ω-Zr (lower in r²SCAN than its usual form), hcp Ru, diamond Si and rhombohedral Sb.", "The ZrRuSi in the mixture lies 10 meV per atom below a measured form, which is in space group P-62m (COD 1527597).", "The relaxed crystal is itself among the listed phases, one built by analogy with a form of Zr₂TaRu₅Si₂.", "The magnetic order is undecided, since the lowest states are too close to rank with confidence. DFT often gives a metal weak moments that the real one lacks, so this one's may not be real."]}, "run_times": {"relaxation_and_ground_state": ["The learned potential PET-MAD, first guess at the structure, which DFT may not use (20 atoms): 8 s on 4 vCPUs (AMD EPYC).", "r²SCAN single point, 5 runs (20 atoms): from 14 s (108 k-points, light settings) to 35 s (108 k-points, spin-polarised, light settings) on 4 vCPUs (AMD EPYC), summing to 2.1 min.", "r²SCAN single point, 8 runs: from 9 s (20 atoms, 288 k-points) to 62 s (40 atoms, 54 k-points, spin-polarised, light settings) on 16 vCPUs (AMD EPYC), summing to 3.9 min.", "r²SCAN relaxation, 3 runs (20 atoms): from 12 s (112 k-points, 4 steps) to 30 s (126 k-points, spin-polarised, 7 steps) on 16 vCPUs, summing to 59 s.", "r²SCAN single point with band energies (20 atoms, 288 k-points, bands at 84 k-points, spin-polarised): 53 s on 16 vCPUs (Intel Xeon).", "r²SCAN single point with density of states, 2 runs (20 atoms, 81 k-points, 648-point k-mesh for the density of states, spin-polarised): 25 to 27 s each on 16 vCPUs (AMD EPYC).", "r²SCAN+SOC single point with density of states (20 atoms, 81 k-points, 648-point k-mesh for the density of states): 88 s on 16 vCPUs (AMD EPYC).", "Together these used 2.3 vCPU-hours."]}}